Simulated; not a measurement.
{"formula": "Sr2Pd4InSn", "space_group": "P-3m1", "property": "relaxed structure and formation energy", "method": {"name": "r²SCAN", "program": "dft", "known_error": "On alloys and other crystals with few anions or none in our tests, it missed measured formation enthalpies by 0.05 eV per atom and volumes by 1.5% on average. Its competing phases and elements may have used any of our builds. Put on one zero, their energies agreed within 0.13 meV per atom in nine of ten, but about one magnetic run in fifty ended in another state."}, "notes": ["A learned potential took the relaxation's first steps, and DFT finished it. No distortion of lower symmetry was looked for, except any that an order of spins or orbitals brings, so the crystal may be unstable against one.", "The values with spin–orbit coupling rest on a further run, with no atom moved. All the others leave it out.", "The hull is built from a list of measured and predicted phases of these elements, in the same method. Most of those were relaxed by a learned potential and then loosely by DFT, which in a few left the potential's cell as it was.", "In our tests the cohesive energies of 22 transition metals missed by 0.4 eV per atom on average, and a compound carries its elements' errors in proportion.", "The states at the Fermi level are averaged over about 0.1 eV.", "A label such as Pd1 counts that element's sites, in the structure's order.", "Our list of phases has no other structure of this formula, so none was compared.", "r²SCAN puts grey tin, the reference for Sn, about 0.1 eV per atom too far below white tin, the metal (against the real difference in Mehl et al., arXiv:2010.07168). So a metal's formation energy can be about 0.1 eV too high for each Sn atom, as our fit to measured intermetallics also finds, with a wide scatter. That changes its energy above the hull only where elemental Sn is a competing phase."], "values": {"formation_energy_eV_per_atom": -0.713, "energy_above_hull_meV_per_atom": 21, "cohesive_energy_eV_per_atom": 3.92, "band_gap_eV": 0.0, "states_at_fermi_level_per_eV_per_atom": 0.47, "unenhanced_sommerfeld_coefficient_mJ_per_K2_per_mol_of_atoms": 1.11, "density_g_per_cm3": 7.24, "volume_Å3_per_atom": 23.92, "magnetic_order": "none", "formation_energy_with_spin_orbit_eV_per_atom": -0.71, "band_gap_with_spin_orbit_eV": 0.0, "states_at_fermi_level_with_spin_orbit_per_eV_per_atom": 0.47, "dimensions_of_bonding": 3, "is_polar": false, "nearest_neighbours_Å": {"Pd–In": 2.71, "Pd–Sn": 2.71, "Sr–Pd": 3.11}, "neighbours": {"Sr": "8 Pd at 3.11 to 3.39 Å, 3 In at 3.72 Å and 3 Sn at 3.72 Å", "Pd1": "3 Sn at 2.71 Å, 3 Pd at 2.85 Å and 4 Sr (1 at 3.11 and 3 at 3.39 Å)", "Pd2": "3 In at 2.71 Å, 3 Pd at 2.85 Å and 4 Sr (1 at 3.12 and 3 at 3.38 Å)", "In": "6 Pd at 2.71 Å and 6 Sr at 3.72 Å [distorted icosahedron]", "Sn": "6 Pd at 2.71 Å and 6 Sr at 3.72 Å [distorted icosahedron]"}, "lowest_mixture_of_other_formulas": [{"formula": "SrPd3In2", "space_group": "P6mm", "share_of_atoms": 0.375, "formation_energy_eV_per_atom": -0.719, "structure_is_from": "our own calculations"}, {"formula": "SrPd2Sn", "space_group": "Pnma", "share_of_atoms": 0.375, "formation_energy_eV_per_atom": -0.744, "structure_is_from": "Alexandria"}, {"formula": "Sr2Pd2Sn", "space_group": "Fdd2", "share_of_atoms": 0.156, "formation_energy_eV_per_atom": -0.787, "structure_is_from": "our own calculations"}, {"formula": "SrPd2", "space_group": "Fd-3m", "share_of_atoms": 0.094, "formation_energy_eV_per_atom": -0.661, "structure_is_from": "the Materials Project"}], "energy_above_that_mixture_meV_per_atom": 21}, "structure": {"cell": {"a": 4.605, "c": 10.422}, "sites": [["Sr", "2d", "1/3", "2/3", 0.25], ["Pd", "2d", "1/3", "2/3", 0.5487], ["Pd", "2d", "1/3", "2/3", 0.951], ["In", "1a", 0, 0, 0], ["Sn", "1b", 0, 0, 0.5]], "relaxed_in": "r²SCAN", "before_relaxation": {"source": "a calculated one from the Open Quantum Materials Database", "space_group": "P-3m1", "cell": {"a": 4.64, "c": 10.254}, "sites": [["Sr", "2d", "1/3", "2/3", 0.2501], ["Pd", "2d", "1/3", "2/3", 0.5542], ["Pd", "2d", "1/3", "2/3", 0.9453], ["In", "1a", 0, 0, 0], ["Sn", "1b", 0, 0, 0.5]]}}, "notes_on_the_results": {"notes": ["The formation energy is relative to fcc Sr (ferromagnetic in r²SCAN, unlike the real metal; the moments lower that metal by about 8 meV per Sr atom), fcc Pd (ferromagnetic in r²SCAN, unlike the real metal; the moments lower that metal by about 10 meV per Pd atom), tetragonal In and grey Sn.", "No lower state came from starting with parallel or opposed spins."]}, "run_times": {"relaxation_and_ground_state": ["The learned potential PET-MAD, first guess at the structure, which DFT may not use (8 atoms): 13 s on 4 vCPUs (AMD EPYC).", "r²SCAN single point, 11 runs (8 atoms): from 8 s (243 k-points, light settings) to 20 s (243 k-points, spin-polarised, light settings) on 4 vCPUs (AMD EPYC), summing to 2.6 min.", "r²SCAN relaxation (8 atoms, 243 k-points, 5 steps): 9 s on 16 vCPUs (AMD EPYC).", "r²SCAN single point with band energies (8 atoms, 243 k-points, bands at 139 k-points): 11 s on 16 vCPUs (AMD EPYC).", "r²SCAN single point with density of states (8 atoms, 144 k-points, 1,152-point k-mesh for the density of states): 14 s on 4 vCPUs (AMD EPYC).", "r²SCAN+SOC single point with density of states (8 atoms, 144 k-points, 1,152-point k-mesh for the density of states): 19 s on 16 vCPUs (AMD EPYC).", "Together these used 23 vCPU-minutes."]}}